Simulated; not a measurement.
{"formula": "Sr2CuGe2", "space_group": "C2/m", "property": "orbital make-up of the electronic states", "method": {"name": "r²SCAN, with Löwdin's projections of the states", "program": "our DFT code", "known_error": "In our tests on 61 crystals, our DFT code and VASP agreed within 0.05 eV on a centre and 1 point on a share nine times in ten, but another choice of orbitals often changes a share by 10 to 60% of itself, and typically moves a centre by 0.1 eV, or by 0.3 for an early metal's d and 0.7 for a metal's p."}, "notes": ["Our DFT code projects the states on free atoms' orbitals, made orthogonal by Löwdin's method, and our own script averages over energy, so counts and shares are approximate.", "A shell's centre is the mean energy of the middle 80% of its filled states, over all its element's atoms, and its marks are the means around their 10% and 90% points. Its count includes its share of the bonds, so a formally empty shell has one too.", "Energies are from the Fermi level, and states are counted down to −12 eV, or −17 for Ge 4s and Ge 4p. A shell may have gaps between its marks, so its centre is a mean and needn't be a level. Weight in a distant band can pull a mark far out, and the centre too.", "Densities of states are of both spins, and are converged to about 5%, except beside narrow peaks and in dips. Those at the Fermi level are averaged over about 0.1 eV, so beside a steep edge they take in its tail.", "The rest of the states lies in shells that aren't named, such as most elements' outer s, or in no orbital, as between the atoms. Most metals' empty p shells aren't projected on, so their neighbours' counts and shares take in part of that weight.", "The empty d shell of Sr is projected on for the shares, and not for the counts.", "The d shell of Sr is wide enough to take in part of the neighbours' states, so its weight at the Fermi level can be too high."], "values": {"filled_shells": {"Cu 3d": {"electrons_per_atom": 9.8, "centre_eV": -2.89, "lower_mark_eV": -3.3, "upper_mark_eV": -2.2}, "Ge 4s": {"electrons_per_atom": 1.6, "centre_eV": -8.1, "lower_mark_eV": -9.6, "upper_mark_eV": -4.6}, "Ge 4p": {"electrons_per_atom": 3.7, "centre_eV": -1.86, "lower_mark_eV": -4.4, "upper_mark_eV": -0.4}}, "states_at_the_fermi_level_per_eV_per_atom": 0.5, "mean_states_per_eV_per_atom_in_ranges_from_the_fermi_level": {"−1.5 to 0 eV": 0.63, "−0.3 to 0 eV": 0.54, "0 to 0.3 eV": 0.36, "0 to 1.5 eV": 0.39}, "shares_at_the_fermi_level_percent": {"Ge 4p": 52, "Sr 4d": 33, "Cu 3d": 6, "Ge 4s": 1, "the rest": 7}, "states_at_the_fermi_level_per_eV_per_atom_of_its_element": {"Sr 4d": 0.42, "Cu 3d": 0.16, "Ge 4s": 0.01, "Ge 4p": 0.66}}, "structure": {"cell": {"a": 11.549, "b": 4.388, "c": 11.151, "beta": 116.11}, "sites": [["Sr", "4i", 0.1014, 0, 0.3996], ["Sr", "4i", 0.2882, 0, 0.851], ["Cu", "4i", 0.4404, 0, 0.1843], ["Ge", "4i", 0.0382, 0, 0.9123], ["Ge", "4i", 0.394, 0, 0.3874]], "relaxed_in": "r²SCAN", "starting_structure": "a calculated one from the Alexandria database"}, "ground_state": {"method": "r²SCAN", "program": "our DFT code", "energy_above_hull_meV_per_atom": 29, "magnetic_order": "none"}, "notes_on_the_results": {"notes": ["Within 1.5 eV of the Fermi level the density of states, per eV and atom and averaged over about 0.1 eV, is highest (0.86) at −1.15 eV. It stays above half of that from −2.03 to +0.08 eV, which reaches beyond those 1.5 eV. Within 1.5 eV of the Fermi level it is lowest (0.10) at +0.55 eV."]}, "run_times": {"this_property": ["Our DFT code, r²SCAN single point with density of states, 2 runs (10 atoms, 9×9×9 k-mesh, 17×17×17 k-mesh for the density of states): 2.5 to 2.9 min each on 16 vCPUs (AMD EPYC).", "Of these, the runs added for the analysis of the shells (methods run: r²SCAN) used 47 vCPU-minutes.", "Of these, the runs added for the analysis of the Fermi level (methods run: r²SCAN) used 40 vCPU-minutes.", "A calculation may also rest on runs that weren't added for it."]}}